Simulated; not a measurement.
{"formula": "Ca4PrO(BO3)3", "space_group": "Cm", "property": "the electronic and static permittivities, Born charges and optical vibrations at Γ", "method": {"name": "the dielectric response, starting from the crystal as relaxed in RPBE", "program": "our DFT code", "run_in": "RPBE", "as_run": ["Our DFT code calculated the response to a field and the vibrations at Γ by perturbation theory in RPBE, for the relaxed crystal."], "by_quantity": ["birefringence: RPBE, of the electrons alone, at long wavelengths; in size", "refractive index: RPBE, of the electrons alone, at long wavelengths"], "in_general": "Perturbation theory gives the electronic permittivity and, except in most magnets, the Born charges. Where it can't take the ground state's functional, another stands in. Harmonic vibrations give the ions' part. Against measurements, r²SCAN's electronic permittivity was typically 5% off (HSE06's 2%), at worst 31% high or 66% low, and the top frequency 3%. Across 120 crystals, r²SCAN's static permittivity was typically 4% off below 20, and 21% above. Our DFT code gives the electrons' response and force constants. A repeat uses VASP. Our own scripts take slopes where runs give only forces or Berry phases, impose symmetry and sum rules, find the modes, and apply Gonze and Lee's formulas.", "caveats": ["Our PAW files hold the 4f electrons of Pr in the core, as those of a trivalent ion, so its 4f moments and levels are left out unless a method treats that shell by name."]}, "notes": ["Our DFT code calculated the response to a field and the vibrations at Γ by perturbation theory in RPBE, for the relaxed crystal."], "caution": "Some of these results are doubtful; see the notes after them.", "values": {"electronic_permittivity": 3.15, "static_permittivity": null, "refractive_index": 1.775, "birefringence": 0.04, "lowest_optical_vibration_at_Γ_in_cm⁻¹": -10, "highest_vibration_at_Γ_without_the_longitudinal_shift_in_cm⁻¹": 1282, "highest_vibration_at_Γ_with_the_longitudinal_shift_in_cm⁻¹": 1292}, "structure": {"cell": {"a": 8.3, "b": 16.369, "c": 3.689, "beta": 101.56}, "sites": [["Ca", "4b", 0, 0.1139, 0], ["Ca", "4b", 0.1258, 0.32, 0.3385], ["Pr", "2a", 0.3549, 0, 0.6716], ["B", "2a", 0.7385, 0, 0.3765], ["B", "4b", 0.3083, 0.1962, 0.753], ["O", "2a", 0.1777, 0, 0.0896], ["O", "2a", 0.5665, 0, 0.2873], ["O", "4b", 0.1554, 0.8296, 0.5569], ["O", "4b", 0.3229, 0.4259, 0.421], ["O", "4b", 0.32, 0.2714, 0.9317], ["O", "4b", 0.448, 0.147, 0.7647]], "relaxed_in": "RPBE", "starting_structure": "a measured one from the Crystallography Open Database"}, "notes_on_the_results": {"notes": ["Electronic permittivity ε∞, with the ions held: 3.19 along b, and from 3.06 to 3.20 in the plane of a and c, with a mean of 3.15. Well below the gap and above the vibrations, the mean gives a refractive index of 1.775, and the birefringence is 0.040.", "Born charges in e, as means over directions, with their range over an element's sites: Ca +2.42 to +2.47, Pr +3.84, B +1.87 to +2.06, O −2.40 to −1.85.", "The static permittivity is too unsure to count as a result. A polar vibration, at 10i cm⁻¹, is too near zero to tell whether the crystal would distort, since for such a vibration a real frequency under 26 cm⁻¹ can't be told from an imaginary one. From the electrons and the real vibrations alone, the static permittivity would be 17.5 along b, and from 10.4 to 12.5 in the plane of a and c, with a mean of 13.5.", "Optical vibrations at Γ, without the longitudinal shift, run from 10i to 1282 cm⁻¹, and number 51. The lowest one's kinetic energy is 53% O, 23% Ca and 23% Pr, and the highest one's 71% B and 29% O. With the field that a long polar wave brings, the highest frequency in any direction is 1292 cm⁻¹.", "By site, the lowest vibration's kinetic energy is 23% Pr, 23% O3, 15% O5 and 15% Ca2."], "on_the_method": {"caveats": ["The static permittivity is too unsure to count as a result. A polar vibration, at 10i cm⁻¹, is too near zero to tell whether the crystal would distort, since for such a vibration a real frequency under 26 cm⁻¹ can't be told from an imaginary one."]}}, "run_times": {"this_calculation": ["Our DFT code, RPBE DFPT Γ-point phonons, permittivity and Born charges with their ground state (18 atoms, 40 k-points, 80-point k-mesh for the field's response in a reduced basis, 320-point k-mesh for the sum of the electric susceptibility): 2.8 min on 16 vCPUs (AMD EPYC)."]}}